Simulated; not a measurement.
{"formula": "Th2CP", "space_group": "R-3m", "property": "plasma frequency and Fermi velocity", "method": {"name": "r²SCAN", "program": "The DFT code and BoltzTraP2 26.3.1", "known_error": "In our tests on 28 metals, its plasma frequencies missed the measured ones by 13% in the median and were mostly too high, most of all in the magnets Fe and FeSn, at 1.7 and 2.6 times the measured."}, "notes": ["BoltzTraP2 interpolated the bands from 266 irreducible k-points. The sums over the Fermi surface are at 300 K, without spin–orbit coupling. The plasma frequency is Drude's, unscreened. All electrons are taken to have one mean free path λ, which isn't calculated. Correlations that make electrons heavier are left out."], "structure": {"cell": {"a": 3.941, "c": 19.898}, "sites": [["Th", "6c", 0, 0, 0.2597], ["C", "3a", 0, 0, 0], ["P", "3b", 0, 0, 0.5]], "relaxed_in": "r²SCAN", "starting_structure": "a calculated one from the Alexandria database"}, "values": {"plasma_frequency_eV": 3.94, "rms_fermi_velocity_1e5_m_per_s": 5.65, "resistivity_times_mean_free_path_1e-16_ohm_m2": 18.4, "lowest_plasma_frequency_eV": 3.87, "highest_plasma_frequency_eV": 3.97, "resistivity_times_mean_free_path_along_best_axis_1e-16_ohm_m2": 18.2, "resistivity_times_mean_free_path_along_worst_axis_1e-16_ohm_m2": 18.8}, "ground_state": {"method": "r²SCAN", "program": "dft", "energy_above_hull_meV_per_atom": 0, "magnetic_order": "none"}, "notes_on_the_results": {"notes": ["The plasma frequency is 3.97 eV in the ab plane and 3.87 along c, with a root mean square of 3.94. On their own k-mesh, these sums have 0.41 states per eV and atom at the Fermi level.", "The resistivity times λ is 18.2 × 10⁻¹⁶ Ω m² in the ab plane and 18.8 along c, with a harmonic mean of 18.4."]}, "run_times": {"this_property": ["r²SCAN single point with band energies, 3 runs (4 atoms, 500 k-points): from 8 s (bands at 98 k-points) to 12 s (bands at 320 k-points) on 4 vCPUs (Intel Xeon), summing to 29 s.", "BoltzTraP2, band interpolation and Boltzmann transport, 2 runs (4 atoms, 2 bands): 5 s (266 irreducible k-points) and 8 s (98 irreducible k-points) on 4 vCPUs (Intel Xeon).", "Together these used 2.8 vCPU-minutes."]}}